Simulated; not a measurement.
{"formula": "Hf3Mn2Si4", "space_group": "C2/m", "property": "magnetic moments under pressure", "method": {"name": "r²SCAN, from cells of slightly less and more volume with the shape and atoms relaxed, at 0 K", "program": "dft", "known_error": "In our tests of r²SCAN on three strongly magnetic metals, the net moment's fall with pressure was within 12% of the measured one in two of them, but three times too small in YFe₂, and in 29 crystals whose d ln m/d ln V was 1 or more, another meta-GGA found no magnetic order in half, and typically differed by a factor of two in the rest."}, "notes": ["The values leave out spin–orbit coupling.", "The remaining notes are on the crystal's structure and ground state.", "r²SCAN can give a metal moments that are too large, or that the real one lacks, and can choose the wrong order."], "structure": {"cell": {"a": 10.296, "b": 3.837, "c": 7.654, "beta": 111.09}, "sites": [["Hf", "2a", 0, 0, 0], ["Hf", "4i", 0.3741, 0, 0.3051], ["Mn", "4i", 0.3131, 0, 0.6406], ["Si", "4i", 0.0773, 0, 0.4075], ["Si", "4i", 0.2865, 0, 0.9299]], "relaxed_in": "r²SCAN", "starting_structure": "a calculated one from the Alexandria database"}, "values": {"log_moment_slope_with_log_volume": 2.43, "hydrostatic_bulk_modulus_GPa": 132}, "ground_state": {"method": "r²SCAN", "program": "dft", "energy_above_hull_meV_per_atom": 110, "magnetic_order": "antiferromagnetic"}, "notes_on_the_results": {"notes": ["With 2% less and more volume (steps of 0.02 in ln V), and the shape and atoms relaxed, in the same magnetic order, the pressure changes by +2.75 and −2.53 GPa, which is a bulk modulus of 132 GPa. Each 1% of volume changes a by 0.45%, b by 0.25% and c by 0.32%, and the angles too.", "The integral of the spin density's size, which is 0.71 μB per atom, changes by −5.07% when squeezed and by +4.64% when stretched, so d ln m/d ln V is 2.43."]}, "run_times": {"this_property": ["r²SCAN relaxation in a fixed cell, 7 runs (18 atoms, 400 k-points, spin-polarised): from 2.0 min (2 steps) to 4.5 min (4 steps) on 16 vCPUs (Intel Xeon), summing to 19 min."]}}